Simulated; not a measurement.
{"formula": "Zn2IBr3", "space_group": "Pmm2", "property": "spin–orbit splittings at the band edges", "method": {"name": "r²SCAN with spin–orbit coupling", "program": "dft", "known_error": "In our tests on 11 semiconductors with no atom heavier than tellurium, r²SCAN's split-off energies were typically 5% under the measured ones (in Carrier and Wei, arXiv:cond-mat/0403409), while its gaps are usually too narrow, and its spin splittings have had only one test against measurement (Sakano et al., arXiv:1205.3005)."}, "notes": ["The bands, and so the gap, were made self-consistent with spin–orbit coupling, with no atom moved.", "Coordinates of k are in the reciprocal axes of the conventional cell.", "The remaining notes are on the crystal's structure and ground state.", "The gap of a halide in r²SCAN+rVV10 is typically 25 to 35% too narrow, by our tests."], "structure": {"cell": {"a": 3.902, "b": 3.973, "c": 11.589}, "sites": [["Zn", "1a", 0, 0, 0], ["Zn", "1d", 0.5, 0.5, 0.4813], ["I", "1b", 0, 0.5, 0.8568], ["Br", "1b", 0, 0.5, 0.3574], ["Br", "1c", 0.5, 0, 0.1256], ["Br", "1c", 0.5, 0, 0.6033]], "relaxed_in": "r²SCAN+rVV10", "starting_structure": "a calculated one from the Open Quantum Materials Database"}, "values": {"r²SCAN_gap_without_the_coupling_eV": 2.39, "r²SCAN_gap_with_the_coupling_eV": 2.36, "valence_top_at": "zone-boundary point k = (0, 0.5, 0)", "conduction_bottom_at": "Γ", "valence_spin_splitting_meV": 0, "valence_spin_splitting_coefficient_α_eV_Å": 0.08, "conduction_spin_splitting_meV": 0, "conduction_spin_splitting_coefficient_α_eV_Å": 0.07}, "ground_state": {"method": "r²SCAN+rVV10", "program": "dft", "energy_above_hull_meV_per_atom": 12, "magnetic_order": "none"}, "notes_on_the_results": {"notes": ["Without the coupling, neither edge is a threefold level that lies clear of the other bands, so no split-off energy is given.", "Spins at the valence edge: the band's two branches lie within 1 meV of each other. Near the zone-boundary point k = (0, 0.5, 0) they part by 2αk, with a linear coefficient α of 0.08 eV Å along [1 0 0], under 0.05 along [0 1 0], and next to nothing at right angles to both. The spins circle round the point at right angles to k, in Rashba's pattern. Their component along any one axis makes up at most 77% of their squared length, with each direction of k weighted by its splitting squared. Rashba's pattern makes up 92% of the spins' squared length, with the same weights.", "Spins at the conduction edge: the band's two branches lie within 1 meV of each other. Near Γ they part by 2αk, with a linear coefficient α of 0.07 eV Å along [1 0 0], under 0.05 along [0 1 0], and next to nothing at right angles to both. The spins circle round the point at right angles to k, in Rashba's pattern. Their component along any one axis makes up at most 83% of their squared length, with each direction of k weighted by its splitting squared. Rashba's pattern makes up 88% of the spins' squared length, with the same weights."]}, "run_times": {"this_property": ["r²SCAN single point, 2 runs (6 atoms): 8 s (50 k-points) and 22 s (200 k-points) on 4 vCPUs (Intel Xeon).", "r²SCAN single point with band energies, 2 runs (6 atoms, 50 k-points): 13 s (bands at 21 k-points) and 24 s (bands at 101 k-points) on 4 vCPUs (Intel Xeon).", "r²SCAN+SOC single point with band energies (6 atoms, 50 k-points, with a search for the band edges over many further k-points): 19 s on 16 vCPUs (Intel Xeon).", "Together these used 9.5 vCPU-minutes."]}}